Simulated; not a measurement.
{"formula": "SnSe2", "space_group": "P-3m1", "property": "relaxed structure and ground state", "method": {"name": "OFR2", "program": "VASP 6.6.1", "in_general": "The crystal is relaxed with density functional theory in VASP, a plane-wave PAW code, using OFR2, a meta-GGA functional that takes the density's Laplacian in place of the orbitals' kinetic energy, with spin. DFT starts from a learned potential's guess (PET-MAD or PET-OMat) where that lies near the starting structure, and from the starting structure too where the guess goes far. A few collinear magnetic orders are tried wherever a moment survives, and the relaxation keeps the starting symmetry unless such an order lowers it. All this is at 0 K, for perfectly ordered crystals, without zero-point energy, spin–orbit coupling, a Hubbard U or long-range dispersion forces. VASP gives the energies, forces and stresses, and our own optimiser moves the atoms and the cell, with the stress corrected for the finite cutoff. In our tests 14 of 17 magnets with up to four atoms gave a result, for 4 to 38 core-hours each, and most larger ones hadn't after three hours on 16 CPUs. Its stress missed its energy's slope by enough to move the volumes of elemental H, Mn and Fe by 4 to 5%, and its forces on Zr were noisy by up to 0.08 eV/Å. Two elements that it doesn't take here converged in it to energies that seem too low by over 0.1 eV per atom, and a compound could do the same.", "caveats": ["In our tests this functional took one or more elements, which it isn't run on, to energies that seem too low by over 0.1 eV per atom. A compound could do the same."]}, "values": {"volume_Å3_per_atom": 26.42, "density_g_per_cm3": 5.8, "formation_energy_eV_per_atom": -0.397, "band_gap_eV": 0.75, "least_direct_gap_eV": 1.24, "magnetic_order": "none"}, "structure": {"cell": {"a": 3.817, "c": 6.283}, "sites": [["Sn", "1a", 0, 0, 0], ["Se", "2d", "1/3", "2/3", 0.2512]], "relaxed_in": "OFR2", "starting_structure": "a measured one from the Crystallography Open Database", "before_relaxation": {"space_group": "P-3m1", "cell": {"a": 3.811, "c": 6.136}, "sites": [["Sn", "1a", 0, 0, 0], ["Se", "2d", "1/3", "2/3", 0.249]]}}, "measured": ["Measured at an unlisted temperature: a = 3.811 Å and c = 6.136 Å (Liu and Chang, Journal of Alloys and Compounds, 1992; COD 1548807). The relaxed volume is 2.7% larger. In the measured cell, the relaxed fractional coordinates put every atom within 0.02 Å of its measured place."], "notes_on_the_results": {"notes": ["Relaxed SnSe₂: space group P-3m1, 3 atoms in the primitive cell, 26.42 Å³ per atom, 5.80 g/cm³", "Neighbours: Sn has 6 Se at 2.71 Å [SnSe₆ octahedron]. Se has 3 Sn at 2.71 Å. The shortest Sn–Sn distance is 3.82 Å.", "The strongest bonds, judged by their lengths, form layers, and the shortest contact between those is Se–Se at 3.83 Å.", "Formation energy: −0.397 eV per atom, from grey Sn (space group Fd-3m) and trigonal Se (space group P3_121).", "Magnetism: no moments survive from a start with parallel spins.", "Band gap (OFR2): 0.75 eV, indirect, from a point near k = (0.14, 0, 0.14) to a point near k = (0, 0.47, 0.36). The least direct gap is 1.24 eV, at a point near k = (0, 0.45, 0.29). Here k is in the reciprocal axes of the conventional cell."]}, "run_times": {"this_calculation": ["VASP, OFR2 single point (3 atoms, 75 k-points, spin-polarised, light settings): 53 s on 4 vCPUs (AMD EPYC).", "The learned potential PET-OMat, finite-difference Hessian to precondition DFT's relaxation, 2 runs (3 atoms): 9 to 10 s each on 4 vCPUs.", "VASP, OFR2 relaxation, 2 runs (3 atoms): 3.0 min (288 k-points, 4 steps) and 3.6 min (144 k-points, 5 steps) on 4 vCPUs (AMD EPYC).", "VASP, OFR2 single point with band energies (3 atoms, 288 k-points, bands at 252 k-points): 2.7 min on 4 vCPUs (AMD EPYC).", "Together these used 42 vCPU-minutes."]}}